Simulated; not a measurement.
{"formula": "Ba6AsTe2Cl3", "space_group": "C2/m", "property": "relaxed structure and formation energy", "method": {"name": "r²SCAN+rVV10", "program": "dft"}, "notes": ["A learned potential took the relaxation's first steps, and DFT finished it. No distortion of lower symmetry was looked for, except any that an order of spins or orbitals brings, so the crystal may be unstable against one.", "The values with spin–orbit coupling rest on a further run, with no atom moved. All the others leave it out.", "The hull is built from a list of measured and predicted phases of these elements, in the same method. Most of those were relaxed by a learned potential and then loosely by DFT, which in a few left the potential's cell as it was.", "The states at the Fermi level are averaged over about 0.1 eV.", "A label such as Ba1 counts that element's sites, in the structure's order.", "The formation energy is relative to bcc Ba, grey As, trigonal Te and Cl₂ molecules.", "Our list of phases has no other structure of this formula, so none was compared."], "values": {"formation_energy_eV_per_atom": -2.121, "energy_above_hull_meV_per_atom": 18, "cohesive_energy_eV_per_atom": 4.23, "band_gap_eV": 0.0, "states_at_fermi_level_per_eV_per_atom": 0.36, "unenhanced_sommerfeld_coefficient_mJ_per_K2_per_mol_of_atoms": 0.86, "density_g_per_cm3": 4.8, "volume_Å3_per_atom": 36.35, "magnetic_order": "none", "formation_energy_with_spin_orbit_eV_per_atom": -2.119, "band_gap_with_spin_orbit_eV": 0.0, "states_at_fermi_level_with_spin_orbit_per_eV_per_atom": 0.36, "dimensions_of_bonding": 3, "is_polar": false, "nearest_neighbours_Å": {"Ba–As": 3.21, "Ba–Cl": 3.24, "Ba–Te": 3.39}, "neighbours": {"Ba1": "1 As at 3.21 Å, 3 Cl (2 at 3.28 and 1 at 3.43 Å) and 2 Te at 3.39 Å [BaAsCl₃Te₂ octahedron, angles 84 to 96°]", "Ba2": "1 As at 3.21 Å, 3 Cl (1 at 3.24, 1 at 3.25 and 1 at 3.39 Å) and 2 Te at 3.39 Å [BaAsCl₃Te₂ octahedron, angles 85 to 96°]", "As": "6 Ba at 3.21 Å", "Te": "6 Ba at 3.39 Å", "Cl1": "6 Ba (4 at 3.24 and 2 at 3.43 Å)", "Cl2": "6 Ba (2 at 3.25, 2 at 3.28 and 2 at 3.39 Å)"}, "lowest_mixture_of_other_formulas": [{"formula": "BaTe", "space_group": "Fm-3m", "share_of_atoms": 0.333, "formation_energy_eV_per_atom": -2.114, "structure_is_from": "the Materials Project"}, {"formula": "Ba2AsCl", "space_group": "R-3m", "share_of_atoms": 0.333, "formation_energy_eV_per_atom": -2.033, "structure_is_by_analogy": true}, {"formula": "BaCl2", "space_group": "Pnma", "share_of_atoms": 0.25, "formation_energy_eV_per_atom": -3.03, "structure_is_from": "the Materials Project"}, {"formula": "Ba", "share_of_atoms": 0.083}], "energy_above_that_mixture_meV_per_atom": 18}, "structure": {"cell": {"a": 8.303, "b": 14.362, "c": 7.822, "beta": 110.72}, "sites": [["Ba", "4i", 0.2315, 0, 0.7477], ["Ba", "8j", 0.2426, 0.1581, 0.2534], ["As", "2a", 0, 0, 0], ["Te", "4g", 0, 0.3334, 0], ["Cl", "2d", 0, 0.5, 0.5], ["Cl", "4h", 0, 0.17, 0.5]], "relaxed_in": "r²SCAN+rVV10", "before_relaxation": {"source": "a calculated one from the Alexandria database", "space_group": "C2/m", "cell": {"a": 8.38, "b": 14.495, "c": 8.046, "beta": 110.37}, "sites": [["Ba", "4i", 0.2328, 0, 0.7534], ["Ba", "8j", 0.2405, 0.1578, 0.2479], ["As", "2a", 0, 0, 0], ["Te", "4g", 0, 0.3332, 0], ["Cl", "2d", 0, 0.5, 0.5], ["Cl", "4h", 0, 0.1688, 0.5]]}}, "notes_on_the_results": {"notes": ["Through its 1 As, 2 Te and 3 Cl, each Ba shares edges with 12 Ba, and corners with 6 Ba (Ba–As/Cl/Te–Ba 174 to 180°).", "No moments survive from a start with parallel spins."], "on_the_method": {"known_error": "On compounds with a large volume per atom in our tests, it missed measured formation enthalpies by 0.06 eV per atom and volumes by 1.7% on average. Its competing phases and elements may have used any of our builds. Put on one zero, their energies agreed within 0.13 meV per atom in nine of ten, but about one magnetic run in fifty ended in another state."}}, "run_times": {"relaxation_and_ground_state": ["The learned potential PET-MAD, first guess at the structure, which DFT may not use (12 atoms): 9 s on 4 vCPUs (AMD EPYC).", "r²SCAN+rVV10 single point (12 atoms, 3×3×3 k-mesh, spin-polarised): 29 s on 4 vCPUs (Intel Xeon).", "r²SCAN+rVV10 single point, 2 runs (12 atoms, 80 k-points, light settings): 7 s and 22 s (spin-polarised) on 16 vCPUs (Intel Xeon).", "r²SCAN+rVV10 relaxation, 2 runs (12 atoms): 30 s (252 k-points, 4 steps) and 37 s (96 k-points, 6 steps) on 16 vCPUs (Intel Xeon).", "r²SCAN+rVV10 single point with band energies (12 atoms, 5×5×5 k-mesh, bands at 186 k-points): 38 s on 16 vCPUs (Intel Xeon).", "r²SCAN+rVV10 single point with density of states (12 atoms, 40 k-points, 320-point k-mesh for the density of states): 19 s on 16 vCPUs (Intel Xeon).", "r²SCAN+rVV10+SOC single point with density of states (12 atoms, 40 k-points, 320-point k-mesh for the density of states): 82 s on 16 vCPUs (Intel Xeon).", "Together these used 65 vCPU-minutes."]}}